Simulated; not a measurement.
{"formula": "Hf4MnRu5", "space_group": "P4/mmm", "property": "orbital make-up of the electronic states", "method": {"name": "r²SCAN, with Löwdin's projections of the states", "program": "our DFT code", "known_error": "In our tests on 61 crystals, our DFT code and VASP agreed within 0.05 eV on a centre and 1 point on a share nine times in ten, but another choice of orbitals often changes a share by 10 to 60% of itself, and typically moves a centre by 0.1 eV, or by 0.3 for an early metal's d and 0.7 for a metal's p."}, "notes": ["Our DFT code projects the states on free atoms' orbitals, made orthogonal by Löwdin's method, and our own script averages over energy, so counts and shares are approximate.", "A shell's centre is the mean energy of the middle 80% of its filled states, over all its element's atoms, and its marks are the means around their 10% and 90% points. Its count includes its share of the bonds, so a formally empty shell has one too.", "Energies are from the Fermi level, and states are counted down to −12 eV, or −17 for Hf 5d. A shell may have gaps between its marks, so its centre is a mean and needn't be a level. Weight in a distant band can pull a mark far out, and the centre too.", "Densities of states are of both spins, and are converged to about 5%, except beside narrow peaks and in dips. Those at the Fermi level are averaged over about 0.1 eV, so beside a steep edge they take in its tail.", "The rest of the states lies in shells that aren't named, such as most elements' outer s, or in no orbital, as between the atoms. Most metals' empty p shells aren't projected on, so their neighbours' counts and shares take in part of that weight.", "These states are calculated without spin–orbit coupling, which would split Hf 5d.", "The remaining notes are on the crystal's structure and ground state.", "A non-collinear magnetic order, of which none was calculated, may be lower.", "r²SCAN can give a metal moments that are too large, or that the real one lacks, and can choose the wrong order."], "values": {"filled_shells": {"Hf 5d": {"electrons_per_atom": 2.9, "centre_eV": -2.81, "lower_mark_eV": -4.5, "upper_mark_eV": -1.0}, "Mn 3d": {"electrons_per_atom": 5.4, "centre_eV": -2.74, "lower_mark_eV": -4.3, "upper_mark_eV": -0.8}, "Ru 4d": {"electrons_per_atom": 7.4, "centre_eV": -2.48, "lower_mark_eV": -4.2, "upper_mark_eV": -1.0}}, "states_at_the_fermi_level_per_eV_per_atom": 0.38, "mean_states_per_eV_per_atom_in_ranges_from_the_fermi_level": {"−1.5 to 0 eV": 0.86, "−0.3 to 0 eV": 0.45, "0 to 0.3 eV": 0.28, "0 to 1.5 eV": 0.47}, "shares_at_the_fermi_level_percent": {"Ru 4d": 47, "Hf 5d": 23, "Mn 3d": 10, "the rest": 21}, "states_at_the_fermi_level_per_eV_per_atom_of_its_element": {"Hf 5d": 0.22, "Mn 3d": 0.36, "Ru 4d": 0.36}}, "structure": {"cell": {"a": 3.212, "c": 15.785}, "sites": [["Hf", "2g", 0, 0, 0.1897], ["Hf", "2g", 0, 0, 0.3965], ["Mn", "1a", 0, 0, 0], ["Ru", "1d", 0.5, 0.5, 0.5], ["Ru", "2h", 0.5, 0.5, 0.0935], ["Ru", "2h", 0.5, 0.5, 0.2966]], "relaxed_in": "r²SCAN", "starting_structure": "a calculated one from the Alexandria database"}, "ground_state": {"method": "r²SCAN", "program": "our DFT code", "energy_above_hull_meV_per_atom": 20, "magnetic_order": "antiferromagnetic"}, "notes_on_the_results": {"notes": ["Within 1.5 eV of the Fermi level the density of states, per eV and atom and averaged over about 0.1 eV, is highest (1.41) at the lower end of that range. Within 1.5 eV of the Fermi level it is lowest (0.22) at +0.30 eV."]}, "run_times": {"this_property": ["Our DFT code, r²SCAN single point with density of states (40 atoms, 96 k-points, 600-point k-mesh for the density of states, spin-polarised): 11 min on 16 vCPUs (AMD EPYC)."]}}